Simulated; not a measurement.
{"material": "amorphous Nb₀.₉Ti₀.₁O₂.₄₅ on SiGe", "family": "amorphous insulators on silicon, germanium and other cubic channels", "design": {"channel": "SiGe", "host": "Nb", "guest": "Ti", "share": 0.1, "nitrogen": 0}, "what": "one cell of amorphous Nb₀.₉Ti₀.₁O₂.₄₅", "formula": "Nb26Ti3O71", "method": "Quenched from the melt with the learned potential PET-MAD, which also gave the vibrations, and relaxed with its cell in r²SCAN (our DFT code). The gap with vibrations is from one snapshot, so its difference from the gap at rest is noisy. A gap is at Γ. It passes over one filled level for every 20 anions, and up to as many empty ones that are spread over fewer than ten atoms. Our DFT code is version 0.2.0, and VASP is version 6.6.1, in our patched build r10. PET-MAD gives forces in two ways, as the gradient of its energy and by a quicker direct prediction, which needn't agree with it. This cell was quenched with the gradient, and the glasses in the method's own check against measurements with the direct forces. The optical permittivity is from r²SCAN in VASP.", "check_against_measurements": {"summary": "This method failed its check, against internal photoemission from one group on 12 channels and photoemission from seven groups on silicon. Between channels, a change in the insulator's conduction edge over the channel's valence edge was 0.68 eV off (root mean square), where 0.5 was allowed and predicting no change gives 0.70. A change of insulator was 0.69 eV off for electrons, against 0.64, and 0.87 for holes, against 0.92. Without silica, both were about twice as far off as predicting no change. Against internal photoemission, the conduction edges of insulators other than silica lay 0.5 eV too low on silicon, on average, and 0.5 eV too high on germanium. Barriers for holes were 0.7 eV too high on average, and Al₂O₃'s and HfO₂'s on silicon 0.9 to 2.3 eV too high. Nine of the alloy channels weren't compared, SiGe among them. The channel's gap, which the barrier for electrons subtracts, is unchecked, as are the density, the permittivity and the bonds.", "properties": {}}, "caveats": ["By our own rule, a cell is partly crystallised if its cations' strongest Bragg peak is over half a perfect crystal's. Glassy ones have 0.15 to 0.4 of it, and some lie between.", "The hybrid's gaps of these glasses can miss those of real films by about 2 eV either way. Silica's is 9.9 eV against a measured 8.9 (Afanas'ev and Stesmans, 2000)."], "quench_ps": 13.8, "partly_crystallised": false, "density_g_cm3": 3.848, "optical_permittivity_zz": 4.339, "gap_ev": {"r2scan": 3.45, "hse06": 4.456, "dielectric_dependent_pbe0": 5.041, "dielectric_dependent_pbe0_with_vibrations": 4.755}, "cations": {"Nb": {"anions_around": 5.308, "median_bond_angstrom": 1.941}, "Ti": {"anions_around": 5.0, "median_bond_angstrom": 1.886}}, "largest_force_left_ev_angstrom": 0.034, "structure_from_learned_potential": {"lattice_angstrom": [[11.785, 0.0, 0.0], [0.0, 11.785, 0.0], [0.0, 0.0, 11.785]], "sites_fractional": [["O", 0.1428, 0.1952, 0.3309], ["O", 0.9123, 0.8078, 0.0461], ["O", 0.0303, 0.1639, 0.0514], ["Nb", 0.8651, 0.1894, 0.031], ["Nb", 0.7956, 0.0256, 0.2913], ["O", 0.7982, 0.6802, 0.9024], ["O", 0.1027, 0.7292, 0.9404], ["Nb", 0.4959, 0.9813, 0.2468], ["O", 0.8102, 0.1486, 0.1714], ["O", 0.0709, 0.3291, 0.7412], ["Nb", 0.2275, 0.7384, 0.5559], ["O", 0.8424, 0.806, 0.5428], ["O", 0.3699, 0.7175, 0.6575], ["Nb", 0.9659, 0.7594, 0.186], ["O", 0.6831, 0.5809, 0.3347], ["O", 0.7118, 0.8863, 0.7035], ["O", 0.0947, 0.9759, 0.4253], ["O", 0.7548, 0.255, 0.9329], ["O", 0.6232, 0.529, 0.9625], ["O", 0.5016, 0.148, 0.1686], ["Nb", 0.1984, 0.6018, 0.9455], ["Nb", 0.1414, 0.1683, 0.1598], ["O", 0.7742, 0.6336, 0.6765], ["O", 0.6229, 0.7375, 0.4719], ["O", 0.3303, 0.9685, 0.2742], ["O", 0.8063, 0.2865, 0.6334], ["O", 0.2058, 0.3649, 0.5207], ["O", 0.2414, 0.5875, 0.5202], ["Nb", 0.1837, 0.2815, 0.6628], ["O", 0.6709, 0.2134, 0.4571], ["Ti", 0.4457, 0.1917, 0.7563], ["O", 0.24, 0.5911, 0.7926], ["Nb", 0.4018, 0.5722, 0.7396], ["O", 0.459, 0.3925, 0.0864], ["Nb", 0.9459, 0.7524, 0.8882], ["Nb", 0.4048, 0.8967, 0.6917], ["Nb", 0.1125, 0.3508, 0.3701], ["O", 0.0097, 0.462, 0.3158], ["O", 0.1295, 0.0173, 0.195], ["Nb", 0.9161, 0.6817, 0.6016], ["O", 0.4167, 0.0385, 0.7656], ["O", 0.0142, 0.6187, 0.1307], ["Ti", 0.8168, 0.2619, 0.4817], ["Nb", 0.346, 0.4626, 0.4593], ["Nb", 0.5463, 0.6664, 0.3286], ["Nb", 0.7266, 0.2819, 0.7738], ["O", 0.7193, 0.9673, 0.4323], ["O", 0.2785, 0.1944, 0.0837], ["O", 0.5072, 0.5966, 0.1917], ["O", 0.9333, 0.0577, 0.6012], ["O", 0.8559, 0.0576, 0.9455], ["O", 0.4762, 0.1914, 0.9231], ["O", 0.2661, 0.8989, 0.6242], ["O", 0.0729, 0.7442, 0.58], ["O", 0.105, 0.3355, 0.1882], ["O", 0.153, 0.1397, 0.5979], ["O", 0.8022, 0.3914, 0.4073], ["Nb", 0.7067, 0.5839, 0.8127], ["Nb", 0.8353, 0.5334, 0.3384], ["O", 0.8801, 0.1293, 0.3917], ["O", 0.3947, 0.4635, 0.6294], ["Ti", 0.519, 0.202, 0.4622], ["O", 0.8774, 0.694, 0.2972], ["O", 0.5228, 0.9051, 0.5889], ["O", 0.5586, 0.6182, 0.7556], ["O", 0.5755, 0.2948, 0.7533], ["O", 0.8471, 0.4887, 0.1881], ["O", 0.4693, 0.1753, 0.6011], ["O", 0.514, 0.8212, 0.2884], ["O", 0.4176, 0.5027, 0.883], ["O", 0.9135, 0.575, 0.4901], ["O", 0.9748, 0.6615, 0.7601], ["O", 0.1156, 0.7983, 0.2317], ["O", 0.7653, 0.4398, 0.8006], ["O", 0.0007, 0.2796, 0.479], ["O", 0.3237, 0.6251, 0.0349], ["O", 0.5396, 0.7201, 0.0164], ["O", 0.8952, 0.9197, 0.2519], ["Nb", 0.4338, 0.2354, 0.0638], ["Nb", 0.7709, 0.9752, 0.8228], ["O", 0.6548, 0.9294, 0.9247], ["O", 0.44, 0.5887, 0.4157], ["O", 0.7322, 0.1117, 0.7605], ["O", 0.4204, 0.8298, 0.8449], ["Nb", 0.0257, 0.1058, 0.4989], ["O", 0.9241, 0.3514, 0.0404], ["Nb", 0.5154, 0.8606, 0.9678], ["Nb", 0.6829, 0.8611, 0.5406], ["O", 0.6567, 0.9849, 0.2186], ["Nb", 0.0014, 0.4513, 0.1301], ["O", 0.2575, 0.7984, 0.4139], ["O", 0.4944, 0.0728, 0.3776], ["O", 0.3114, 0.264, 0.7611], ["O", 0.2504, 0.4373, 0.3343], ["Nb", 0.4873, 0.5472, 0.0319], ["O", 0.4442, 0.3388, 0.4298], ["O", 0.9144, 0.8859, 0.8152], ["O", 0.1151, 0.4805, 0.0014], ["Nb", 0.1894, 0.9127, 0.314], ["O", 0.453, 0.944, 0.0836]]}, "structure_after_r2scan": {"lattice_angstrom": [[11.727, -0.106, 0.135], [-0.106, 11.773, 0.237], [0.135, 0.237, 11.557]], "sites_fractional": [["O", 0.1545, 0.2022, 0.3266], ["O", 0.899, 0.776, 0.061], ["O", 0.033, 0.1968, 0.0357], ["Nb", 0.8701, 0.2065, 0.0264], ["Nb", 0.7969, 0.016, 0.2925], ["O", 0.7679, 0.6947, 0.8971], ["O", 0.0849, 0.7378, 0.9254], ["Nb", 0.4912, 0.9731, 0.2498], ["O", 0.8128, 0.1396, 0.1624], ["O", 0.1352, 0.326, 0.7698], ["Nb", 0.2296, 0.7339, 0.5465], ["O", 0.866, 0.8181, 0.5327], ["O", 0.3568, 0.7079, 0.6597], ["Nb", 0.9809, 0.7324, 0.1924], ["O", 0.7025, 0.5933, 0.3241], ["O", 0.7322, 0.9391, 0.6837], ["O", 0.0923, 0.9807, 0.432], ["O", 0.7816, 0.2892, 0.9118], ["O", 0.6076, 0.5404, 0.9465], ["O", 0.4961, 0.1528, 0.1909], ["Nb", 0.1751, 0.6108, 0.9572], ["Nb", 0.1418, 0.1831, 0.152], ["O", 0.7419, 0.6974, 0.6642], ["O", 0.6272, 0.7385, 0.4569], ["O", 0.3164, 0.9879, 0.2648], ["O", 0.7936, 0.2795, 0.6149], ["O", 0.1983, 0.366, 0.5154], ["O", 0.2583, 0.5869, 0.5082], ["Nb", 0.2332, 0.2808, 0.6719], ["O", 0.6712, 0.2016, 0.424], ["Ti", 0.4927, 0.1577, 0.7704], ["O", 0.227, 0.5895, 0.806], ["Nb", 0.3789, 0.5505, 0.7425], ["O", 0.4634, 0.3937, 0.0899], ["Nb", 0.9197, 0.7576, 0.8954], ["Nb", 0.4023, 0.8727, 0.6989], ["Nb", 0.1166, 0.3509, 0.3696], ["O", 0.0127, 0.4666, 0.319], ["O", 0.1031, 0.0379, 0.1949], ["Nb", 0.9121, 0.6848, 0.6048], ["O", 0.4653, 0.9961, 0.8019], ["O", 0.0851, 0.6222, 0.132], ["Ti", 0.8145, 0.253, 0.4602], ["Nb", 0.3478, 0.4465, 0.4565], ["Nb", 0.5547, 0.6657, 0.334], ["Nb", 0.7213, 0.3029, 0.76], ["O", 0.7193, 0.9554, 0.4369], ["O", 0.2835, 0.1973, 0.0756], ["O", 0.5189, 0.5957, 0.1882], ["O", 0.9404, 0.0682, 0.6228], ["O", 0.8565, 0.0841, 0.9279], ["O", 0.5038, 0.1849, 0.9385], ["O", 0.2774, 0.8954, 0.608], ["O", 0.075, 0.7221, 0.5812], ["O", 0.1092, 0.3472, 0.1853], ["O", 0.1628, 0.1564, 0.5962], ["O", 0.8076, 0.3852, 0.3761], ["Nb", 0.6826, 0.5995, 0.799], ["Nb", 0.8477, 0.5415, 0.3517], ["O", 0.8842, 0.1188, 0.3923], ["O", 0.3536, 0.4259, 0.6453], ["Ti", 0.5224, 0.1761, 0.4629], ["O", 0.934, 0.6931, 0.3433], ["O", 0.5383, 0.8585, 0.6212], ["O", 0.5362, 0.606, 0.7335], ["O", 0.5686, 0.3121, 0.7474], ["O", 0.8825, 0.5674, 0.1821], ["O", 0.5134, 0.1354, 0.6107], ["O", 0.492, 0.8117, 0.2867], ["O", 0.4073, 0.4886, 0.882], ["O", 0.8798, 0.5582, 0.5175], ["O", 0.9429, 0.6595, 0.7635], ["O", 0.1131, 0.8225, 0.2057], ["O", 0.7531, 0.469, 0.7582], ["O", 0.9953, 0.2772, 0.4695], ["O", 0.3141, 0.6093, 0.0362], ["O", 0.5158, 0.7311, 0.0025], ["O", 0.8857, 0.9052, 0.2528], ["Nb", 0.4426, 0.2364, 0.0713], ["Nb", 0.7594, 0.9978, 0.8264], ["O", 0.6525, 0.9214, 0.9218], ["O", 0.465, 0.5627, 0.4236], ["O", 0.6829, 0.1335, 0.7856], ["O", 0.3762, 0.8108, 0.8542], ["Nb", 0.0329, 0.11, 0.5112], ["O", 0.8938, 0.364, 0.0901], ["Nb", 0.4931, 0.8756, 0.9522], ["Nb", 0.7002, 0.845, 0.5543], ["O", 0.6496, 0.9825, 0.2235], ["Nb", 0.0046, 0.4644, 0.1323], ["O", 0.243, 0.7998, 0.3982], ["O", 0.4862, 0.0424, 0.3946], ["O", 0.3477, 0.2046, 0.76], ["O", 0.2659, 0.4347, 0.3237], ["Nb", 0.4763, 0.5559, 0.0383], ["O", 0.4334, 0.3108, 0.451], ["O", 0.9003, 0.8961, 0.8298], ["O", 0.0816, 0.4795, 0.9809], ["Nb", 0.1784, 0.9256, 0.3073], ["O", 0.4495, 0.9524, 0.0799]]}, "run_times": ["r²SCAN and HSE06 on the channel's crystal in our DFT code (8 atoms): 40 s on 16 vCPUs (AMD EPYC).", "melt and quench of the insulator on the channel with PET-MAD, 10 runs (218 atoms): 491 to 1,138 s each on 16 vCPUs (AMD EPYC, Intel Xeon).", "r²SCAN relaxation of the stack in our DFT code, 10 runs (218 atoms): 275 to 552 s each on 16 vCPUs (AMD EPYC, Intel Xeon).", "melt, quench and vibrations of the glass with PET-MAD, on its energy's gradient, 6 runs (100 atoms): 3,524 to 3,792 s each on 4 vCPUs (AMD EPYC).", "r²SCAN relaxation of the glass in our DFT code, 6 runs (100 atoms): 214 to 524 s each on 16 vCPUs (AMD EPYC, Intel Xeon).", "levels of the glass in our DFT code, once with HSE06 and twice with dielectric-dependent PBE0, 6 runs (100 atoms): 259 to 1,019 s each on 16 vCPUs (AMD EPYC, Intel Xeon)."]}